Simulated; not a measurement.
{"formula": "AuBr", "space_group": "P4_2/ncm", "property": "one free layer's structure and bands, and the energy to peel it off the crystal", "method": {"name": "r²SCAN+rVV10, with HSE06 for the gap that is marked so", "program": "dft", "known_error": "In our tests its exfoliation energies lay within the wide scatter of measurements for three crystals and 35% under the one measurement for a fourth, the gaps of 11 monolayers were on average a fifth narrower than tunnelling spectra give on a substrate (which itself narrows them), and the ionisation energies of three dichalcogenides were within 0.15 eV of the usual values on a substrate, so that with the narrow gaps their affinities came out 0.4 to 0.6 eV too large, while wide-gap BN's ionisation energy was 1.5 eV too small. Those tests were all without HSE06."}, "notes": ["The layer's other figures leave out spin–orbit coupling.", "The shortest contact between the crystal's layers is Br–Br.", "The layer was relaxed with about 14 Å of vacuum between its images, keeping its symmetry, and wasn't tested for distortions or unstable vibrations. Its cell is converged to about 0.3% by its stress, with any steps made between relaxations in fixed cells.", "The space group and the ground state are the bulk crystal's, as are the sizes of the errors in the later notes, though their warnings about the method hold for the layer too.", "The remaining notes are on the crystal's structure and ground state.", "In our tests on compounds of Rh, Ir, Pd, Pt or Au with oxygen or a halogen, the gap in r²SCAN+rVV10 was typically 30 to 50% narrower than HSE06's, which may itself be too wide."], "caution": "Some of these results are doubtful; see the notes after them.", "structure": {"free_layer": {"layer_group_in_its_standard_setting": "cmme", "cell": {"a": 4.123, "b": 4.123, "gamma": 91.36}, "columns": ["element", "x", "y", "height_Å"], "atoms": [["Au", 0.0, 0.5, 0.0], ["Au", 0.5, 0.0, 0.0], ["Br", 0.25, 0.75, -2.025], ["Br", 0.75, 0.25, 2.025]], "relaxed_in": "r²SCAN+rVV10"}, "bulk_crystal": {"origin_choice": 2, "cell": {"a": 4.156, "c": 12.6}, "sites": [["Au", "4c", 0, 0, 0.5], ["Br", "4e", 0.25, 0.25, 0.1584]], "relaxed_in": "r²SCAN+rVV10", "starting_structure": "a measured one from the Crystallography Open Database"}}, "values": {"exfoliation_energy_meV_per_Å2": 16.3, "exfoliation_energy_meV_per_atom": 70, "layer_band_gap_eV": 2.3, "layer_gap_is_direct": true, "layer_valence_top_at": "Γ", "layer_conduction_bottom_at": "Γ", "layer_band_gap_hse06_eV": 3.01, "layer_band_gap_with_spin_orbit_eV": 2.15, "layer_ionisation_energy_eV": 5.54, "layer_electron_affinity_eV": 3.25, "layer_magnetic_order": "none", "layer_thickness_between_outermost_nuclei_Å": 4.05, "layer_strain_when_freed_percent": {"least": -2.0, "greatest": 0.4}, "layer_spacing_in_the_crystal_Å": 6.3, "shortest_contact_between_layers_Å": 3.74}, "ground_state": {"method": "r²SCAN+rVV10", "program": "dft", "energy_above_hull_meV_per_atom": 8, "magnetic_order": "none"}, "notes_on_the_results": {"notes": ["Where the edges lie is less sure than the gap, since other valleys may come close.", "In HSE06, by the DFT code, at the same positions and without spin–orbit coupling, the layer's gap is 3.01 eV, direct or nearly so. The crystal's gap in HSE06 is 2.53 eV.", "In the DFT code's r²SCAN+rVV10, the layer's gap is 2.15 eV with spin–orbit coupling and 2.30 eV without.", "The remaining notes are on the crystal's structure and ground state.", "An estimate puts this formula's other structure higher. It rests on a stored DFT result in the DFT code's r²SCAN+D4, shifted by a fit to the scale of the DFT code's r²SCAN+rVV10. Only the shift depends on a structure that a learned potential relaxed."]}, "run_times": {"this_property": ["r²SCAN+rVV10 single point, 5 runs: from 6 s (4 atoms, 36 k-points, cell with vacuum) to 18 s (8 atoms, 108 k-points) on 4 vCPUs (AMD EPYC), summing to 46 s.", "r²SCAN+rVV10 relaxation in a fixed cell, 4 runs (4 atoms, 36 k-points, cell with vacuum, 4 steps): 8 to 10 s each on 4 vCPUs (AMD EPYC), summing to 36 s.", "r²SCAN+rVV10 single point with band energies, 4 runs (4 atoms, cell with vacuum): from 8 s (32 k-points, bands at 39 k-points) to 14 s (32 k-points, bands at 62 k-points) on 4 vCPUs (AMD EPYC), summing to 48 s.", "HSE06 single point with band energies, 2 runs: 13 s (4 atoms, 36 k-points, bands at 4 k-points) and 16 s (8 atoms, 50 k-points, bands at 2 k-points) on 16 vCPUs (AMD EPYC).", "r²SCAN+rVV10+SOC single point with band energies (4 atoms, 24 k-points, bands at 11 k-points, cell with vacuum): 16 s on 4 vCPUs (AMD EPYC).", "r²SCAN+rVV10+SOC single point with band energies (4 atoms, 24 k-points, with a search for the band edges over many further k-points, cell with vacuum): 11 s on 16 vCPUs (AMD EPYC).", "Together these used 20 vCPU-minutes."]}}